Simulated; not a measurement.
{"formula": "Bi2Ge3S6", "space_group": "C2/m", "property": "electronic permittivity and Born charges", "method": {"name": "HSE06 perturbation theory, with the ions held, on the structure from r²SCAN", "program": "dft", "known_error": "In our tests of HSE06 on 19 crystals without moments, the electronic permittivity was typically 2% from the measured one, and at worst 35% too low."}, "notes": ["The remaining notes are on the crystal's structure and ground state.", "The ground state's two gaps alone don't show whether spin–orbit coupling has inverted the bands.", "Without spin–orbit coupling, the gap in r²SCAN of a compound of Pb, Bi or Po can be far wider than the real one, as it is in PbTe and Bi₂Te₃.", "With spin–orbit coupling a gap in r²SCAN is usually too narrow, unless the bands are inverted, so it needn't be nearer the real one than the gap without."], "caution": "Some of these results are doubtful; see the notes after them.", "structure": {"cell": {"a": 13.635, "b": 3.889, "c": 20.091, "beta": 91.48}, "sites": [["Bi", "4i", 0.1112, 0, 0.3773], ["Bi", "4i", 0.3577, 0, 0.0502], ["Ge", "4i", 0.0734, 0, 0.1273], ["Ge", "4i", 0.2113, 0, 0.7411], ["Ge", "4i", 0.3851, 0, 0.4411], ["S", "2a", 0, 0, 0], ["S", "2c", 0, 0, 0.5], ["S", "4i", 0.1702, 0, 0.2505], ["S", "4i", 0.2244, 0, 0.6186], ["S", "4i", 0.2635, 0, 0.9087], ["S", "4i", 0.4813, 0, 0.343], ["S", "4i", 0.4697, 0, 0.1617]], "relaxed_in": "r²SCAN", "starting_structure": "a guess, made by putting other elements into another crystal's structure, and relaxing or resizing it with learned potentials"}, "values": {"electronic_permittivity": null, "refractive_index": null, "principal_refractive_indices": null, "birefringence": null, "reflectance_below_the_gap": null, "electronic_polarisability_Å3_per_formula_unit": null, "electronic_permittivity_tensor": null, "born_charges_e": null}, "ground_state": {"method": "r²SCAN", "program": "dft", "energy_above_hull_meV_per_atom": 99, "magnetic_order": "none"}, "notes_on_the_results": {"notes": ["The numbers that follow are only as calculated, and are too unsure to count as results. The response to a field didn't converge with the k-points of our usual mesh, and no finer one was run.", "Electronic permittivity ε∞, with the ions held: 12.50 along b, and from 10.06 to 11.95 in the plane of a and c, with a mean of 11.50. Well below the gap and above the vibrations, the mean gives a refractive index of 3.392, and the birefringence is 0.363.", "Born charges in e, as means over directions, with their range over an element's sites: Bi +5.21 to +5.38, Ge +2.80 to +3.99, S −4.69 to −2.63.", "Where the gap without exact exchange is narrow or closed, as it is here, HSE06's electronic permittivity can be far off.", "Spin–orbit coupling more than halves the gap in r²SCAN, so these values, which leave it out, may be far off.", "The structure's stability wasn't tested in HSE06. In r²SCAN a vibration at Γ is imaginary, at 78i cm⁻¹."]}, "run_times": {"this_property": ["HSE06 single point (22 atoms, 24 k-points): 36 s on 16 vCPUs (AMD EPYC).", "HSE06 DFPT permittivity and Born charges with their ground state (22 atoms, 24 k-points): 44 min on 32 vCPUs (AMD EPYC).", "Together these used 24 vCPU-hours."]}}